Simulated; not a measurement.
{"formula": "Y3Sc7", "space_group": "C2/m", "property": "magnetic moments under pressure", "method": {"name": "r²SCAN, from cells of slightly less and more volume with the shape and atoms relaxed, at 0 K", "program": "dft", "known_error": "In our tests of r²SCAN on three strongly magnetic metals, the net moment's fall with pressure was within 12% of the measured one in two of them, but three times too small in YFe₂, and in 29 crystals whose d ln m/d ln V was 1 or more, another meta-GGA found no magnetic order in half, and typically differed by a factor of two in the rest."}, "notes": ["The remaining notes are on the crystal's structure and ground state.", "r²SCAN can give a metal moments that are too large, or that the real one lacks, and can choose the wrong order."], "structure": {"cell": {"a": 17.399, "b": 4.94, "c": 6.723, "beta": 105.54}, "sites": [["Y", "2a", 0, 0, 0], ["Y", "4i", 0.1979, 0, 0.6016], ["Sc", "2c", 0, 0, 0.5], ["Sc", "4i", 0.1992, 0, 0.0979], ["Sc", "4i", 0.3993, 0, 0.1995], ["Sc", "4i", 0.4015, 0, 0.7026]], "relaxed_in": "r²SCAN", "starting_structure": "a calculated one from the Alexandria database"}, "values": {"log_moment_slope_with_log_volume": 0.62, "hydrostatic_bulk_modulus_GPa": 47.6}, "ground_state": {"method": "r²SCAN", "program": "dft", "energy_above_hull_meV_per_atom": 85, "magnetic_order": "antiferromagnetic"}, "notes_on_the_results": {"notes": ["With 2% less and more volume (steps of 0.02 in ln V), and the shape and atoms relaxed, in the same magnetic order, the pressure changes by +0.98 and −0.93 GPa, which is a bulk modulus of 47.6 GPa. Each 1% of volume changes a by 0.34%, b by 0.34% and c by 0.33%, and the angles too.", "The integral of the spin density's size, which is 0.84 μB per atom, changes by −1.38% when squeezed and by +1.08% when stretched, so d ln m/d ln V is 0.62."]}, "run_times": {"this_property": ["r²SCAN relaxation in a fixed cell, 9 runs (20 atoms, 180 k-points, spin-polarised): from 54 s (1 step) to 6.2 min (3 steps) on 16 vCPUs, summing to 21 min."]}}